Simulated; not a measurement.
{"formula": "PuTiO3Cl", "space_group": "C2/m", "property": "band gap", "method": {"name": "HSE06, without phonons or spin–orbit coupling", "program": "dft", "known_error": "We have no test on such magnets, and in our tests on four magnetic dioxides of actinides HSE06 missed the measured gap by 0.3 eV on average."}, "notes": ["The least direct gap is taken within one spin.", "Spin–orbit coupling, which is left out, splits a partly filled f shell, and may change this gap markedly.", "Coordinates of k are in the reciprocal axes of the conventional cell.", "The remaining notes are on the crystal's structure and ground state.", "A partly filled 5f shell has several states in r²SCAN, and a calculation can end in one that is up to 0.1 eV per atom above the lowest, with another gap and another ranking of the magnetic orders.", "r²SCAN puts the filled 5f levels of plutonium too high and the empty ones too low, so the real gap may be much wider than r²SCAN's, as it was by 1.5 to 2 eV in our tests of three dioxides.", "r²SCAN can choose the wrong magnetic order, or give one to a crystal that really has none."], "caution": "The crystal's structure or ground state is in some doubt; see the notes after the results.", "structure": {"cell": {"a": 9.737, "b": 3.969, "c": 10.268, "beta": 107.2}, "sites": [["Pu", "4i", 0.2163, 0, 0.2057], ["Ti", "4i", 0.3787, 0, 0.5633], ["O", "4i", 0.1672, 0, 0.4391], ["O", "4i", 0.3518, 0, 0.7355], ["O", "4i", 0.4222, 0, 0.3801], ["Cl", "4i", 0.1119, 0, 0.9001]], "relaxed_in": "r²SCAN", "starting_structure": "a guess, made by putting other elements into another crystal's structure, and relaxing or resizing it with learned potentials"}, "values": {"band_gap_eV": 2.51, "gap_type": "indirect, but nearly direct", "valence_top_at": "Γ", "conduction_bottom_at": "zone-boundary point k = (1, 0, 0)", "least_direct_gap_eV": 2.54, "least_direct_gap_at": "zone-boundary point k = (1, 0, 0)", "band_gap_with_spin_orbit_eV": null}, "ground_state": {"method": "r²SCAN", "program": "dft", "energy_above_hull_meV_per_atom": 0, "band_gap_eV": 0.74, "band_gap_with_spin_orbit_eV": 0.57, "magnetic_order": "ferromagnetic", "kind_of_order_is_decided_in_this_method": false}, "notes_on_the_results": {"notes": ["Both edges belong to the majority spin.", "HSE06 with spin–orbit coupling isn't set up here for magnets. The change that the coupling makes in r²SCAN would leave a gap of 2.34 eV, but what it does to this partly filled shell there needn't hold in HSE06.", "The remaining notes are on the crystal's structure and ground state.", "The ground state's moments on plutonium are the spins alone, without the orbital moments that spin–orbit coupling brings. The real moments on plutonium, and their order, may be quite different, or they may vanish.", "The magnetic order is undecided, since the lowest states are too close to rank with confidence."]}, "run_times": {"this_property": ["HSE06 single point with band energies, 2 runs (12 atoms, 54 k-points, bands at 4 k-points, spin-polarised): 5.4 min each on 16 vCPUs (Intel Xeon).", "PBEsol+U single point, 2 runs (12 atoms, 15 k-points, spin-polarised): 11 to 78 s each on 4 vCPUs (Intel Xeon).", "PBEsol+U search for the lowest filling of the orbitals (12 atoms, 15 k-points, spin-polarised, light settings): 98 s on 4 vCPUs (Intel Xeon).", "Together these used 3.1 vCPU-hours."]}}